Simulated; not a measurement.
{"formula": "Na2PbI4", "space_group": "Cmmm", "property": "point defect", "of": {"defect": "interstitial I"}, "method": {"name": "HSE06 supercell at one k-point, with the atoms held where r²SCAN+rVV10 left them after a search in PBEsol, and corrected for its size", "program": "VASP 6.6.1, with our DFT code for the band gap and the permittivities, and pydefect 0.10.1 for the correction"}, "notes": ["Charges from +1 to −1 were calculated, in a supercell of 56 atoms whose images lie 12.8 Å apart. There, at one mean-value k-point, away from Γ, VASP relaxed nine defect structures with PBEsol, and then, with r²SCAN+rVV10, the best at each charge that the defect held. A relaxation stops, often at its first step in the second functional, once it is predicted to gain under 4 meV more in the first or 8 meV in the second, and that gain is counted. One that runs out of steps may have up to 50 meV left. The size correction (after Kumagai and Oba) uses a static permittivity of 6.7 to 13.7 by axis.", "Each charge's spin was chosen at a k-point that splits degenerate levels, and in PBEsol unless another came close there, so a higher one may be the true one. Only its likeliest places were calculated, so a lower one may have been missed. Only the nearest neighbours are listed, so longer bonds may be left out.", "In such a compound of Pb, HSE06's gap may be too wide as well as too narrow, and the levels' depths err with it.", "The remaining notes are on the crystal's structure and ground state.", "Without spin–orbit coupling, the gap in r²SCAN+rVV10 of a halide of Tl or Pb is typically about 10% too narrow.", "With spin–orbit coupling a gap in r²SCAN+rVV10 is usually too narrow, so it needn't be nearer the real one than the gap without."], "caution": "Some of these results are doubtful; see the notes after them.", "structure": {"cell": {"a": 8.981, "b": 12.824, "c": 4.543}, "sites": [["Na", "4e", 0.25, 0.25, 0], ["Pb", "2c", 0.5, 0, 0.5], ["I", "4g", 0.2434, 0, 0], ["I", "4j", 0, 0.2481, 0.5]], "relaxed_in": "r²SCAN+rVV10", "starting_structure": "a calculated one from the Alexandria database"}, "values": {"host_band_gap_eV": 3.57, "stable_charges": [1, 0, -1], "transition_levels": [{"charges": "+1/0", "above_valence_band_eV": 1.33, "below_conduction_band_eV": 2.24}, {"charges": "0/-1", "above_valence_band_eV": 2.22, "below_conduction_band_eV": 1.34}]}, "ground_state": {"method": "r²SCAN+rVV10", "program": "our DFT code", "energy_above_hull_meV_per_atom": 2, "magnetic_order": "none"}, "notes_on_the_results": {"notes": ["VASP then ran HSE06 on three of the defect's structures and on the perfect cell, with the atoms held. Those are the states that were stable in r²SCAN or might become so, and the hybrid hasn't tested any other charge. The valence-band top is the perfect cell's highest level, moved by r²SCAN's step from its k-point to the true top, and the gap of 3.6 eV is HSE06's by our DFT code. These values leave out spin–orbit coupling, which narrows the ground state's gap by 0.64 eV.", "As the Fermi level rises through the gap, the defect's charge goes from +1 to 0, then −1. (+1/0) lies 1.33 eV above the valence-band top and 2.24 eV below the conduction-band bottom. (0/−1) lies 2.22 eV above the valence-band top and 1.34 eV below the conduction-band bottom.", "Counting from the valence-band top, the study from r²SCAN+rVV10's energies, in the same gap, has (+1/0) at 1.28 eV; (0/−1) at 2.19 eV.", "At a charge of −1, it has 2 Na at 2.83 Å, 2 Pb at 3.10 Å and 2 I at 3.38 Å, and 2 I atoms have moved 0.9 to 1.0 Å away from it. At a charge of 0, with one unpaired electron and 81% of the atoms' spin on two I, it has 3 I at 3.09 to 3.77 Å, 1 Pb at 3.13 Å and 2 Na at 3.42 to 3.47 Å, and one I atom has moved 1.7 Å away from it. At a charge of +1, it has 2 I at 2.79 to 3.31 Å and 1 Pb at 3.33 Å, and one I atom has moved 1.5 Å away from it.", "Not every starting structure settled in the search for a distortion that traps a hole at a charge of −1, so a lower state at a charge of 0 may have been missed."], "on_the_method": {"known_error": "This sort of defect wasn't checked systematically, but donors' levels deeper than 0.1 eV were 0.3 eV from measured ones on average, and anion vacancies' 0.5 eV."}}, "run_times": {"this_property": ["Our DFT code, r²SCAN single point, 2 runs (7 atoms): 7 s (32 k-points) and 9 s (144 k-points) on 4 vCPUs (Intel Xeon).", "Our DFT code, r²SCAN single point with band energies, 3 runs (7 atoms): from 6 s (105 k-points, bands at 4 k-points) to 9 s (32 k-points, bands at 64 k-points) on 4 vCPUs, summing to 22 s.", "Our DFT code, HSE06 single point with band energies (7 atoms, 36 k-points, bands at 5 k-points): 66 s on 16 vCPUs (Intel Xeon).", "Our DFT code, r²SCAN DFPT Γ-point phonons, permittivity and Born charges with their ground state (7 atoms, 32 k-points, 150-point k-mesh for the density and further k-points of its own for the field's response): 26 s on 16 vCPUs (Intel Xeon).", "pydefect, finite-size charge corrections, 18 runs: 2 to 3 s each on 4 vCPUs, summing to 41 s.", "Its runs, timed or not, include those on the perfect crystal, and the semilocal search for the defect's structures."]}}